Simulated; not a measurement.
{"formula": "Mg5Rh4Pt", "space_group": "P4/mmm", "property": "electric field gradients and quadrupole couplings", "method": {"name": "r²SCAN", "program": "dft", "known_error": "These runs use's own PAW data, which differ from the ground state's."}, "notes": ["The gradients are for atoms at rest. Vzz is the tensor's principal value of largest size. A coupling is the size of eQVzz/h, for the isotope's tabulated quadrupole moment Q (Stone, IAEA, INDC(NDS)-0833, 2021). A site's number counts its element's sites in the structure's order.", "Spin–orbit coupling is left out, which can move the gradients at and beside Pt. In our tests it moved some heavy elements' by next to nothing, and Bi's in Bi₂Se₃ by over half.", "We haven't compared a gradient at Pt with measurement, so the known error doesn't cover it."], "caution": "Some of these results are doubtful; see the notes after them.", "values": {"sites": {"Mg1": {"Vzz_1e21_V_per_m2": 0.05, "asymmetry": 0.0, "isotope": "25Mg", "quadrupole_coupling_size_MHz": 0.226, "highest_NQR_line_MHz": 0.068}, "Mg2": {"Vzz_1e21_V_per_m2": 0.02}, "Mg3": {"Vzz_1e21_V_per_m2": 0.0}, "Rh1": {"Vzz_1e21_V_per_m2": -0.38, "asymmetry": 0.0}, "Rh2": {"Vzz_1e21_V_per_m2": 1.14, "asymmetry": 0.0}, "Pt": {"Vzz_1e21_V_per_m2": -5.44, "asymmetry": 0.0, "Vzz_axis": "along c"}}}, "structure": {"cell": {"a": 3.096, "c": 15.499}, "sites": [["Mg", "1a", 0, 0, 0], ["Mg", "2g", 0, 0, 0.198], ["Mg", "2g", 0, 0, 0.3958], ["Rh", "2h", 0.5, 0.5, 0.099], ["Rh", "2h", 0.5, 0.5, 0.2975], ["Pt", "1d", 0.5, 0.5, 0.5]], "relaxed_in": "r²SCAN", "starting_structure": "a calculated one from the Alexandria database"}, "ground_state": {"method": "r²SCAN", "program": "dft", "energy_above_hull_meV_per_atom": 12, "magnetic_order": "none"}, "notes_on_the_results": {"notes": ["By Löwdin's projections in the DFT code, Pt's d orbitals hold 9.41 electrons, and dxy + dx²−y² − (dxz + dyz)/2 − dz² is −0.02, with z along the axis of Vzz. These counts move charge from anions to cations, so they compare only between sites with like neighbours, and to about 0.03 electron. A positive imbalance makes Vzz more positive, but uneven p orbitals, which aren't counted, often outweigh it.", "At Mg3, Vzz is under 0.005 in size, and is counted as zero.", "The gradient at Pt is what is left of large parts that cancel.", "At Mg1, Mg2, Rh1 and Rh2, a coarser mesh of k-points may change the gradient by up to a quarter, or by 0.04 × 10²¹ V/m² where it is small.", "At Mg2 the asymmetry comes out as 0.00, and 25Mg's coupling and highest NQR line as 0.074 and 0.022 MHz. Only Vzz is given as a value, and it shows only that the gradient is near zero, since in a metal so small a one may be mostly the k-mesh's noise."]}, "run_times": {"this_property": ["r²SCAN single point with electric field gradients (10 atoms, 2,704 k-points): 52 s on 4 vCPUs (Intel Xeon).", "r²SCAN single point with electric field gradients on a coarser k-mesh as a check (10 atoms, 1,350 k-points): 37 s on 4 vCPUs (Intel Xeon).", "r²SCAN single point (10 atoms, 576 k-points): 21 s on 4 vCPUs (AMD EPYC).", "Together these used 7.3 vCPU-minutes."]}}